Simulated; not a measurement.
{"formula": "Pt2RhSb", "space_group": "P4/mmm", "property": "surface energy and work function", "of": {"face": "(0 0 1)", "terminations": ["RhSb, with 2 Pt at 2.06 Å beneath it as cut", "2 Pt, with RhSb at 2.06 Å beneath it as cut"]}, "method": {"name": "r²SCAN on a slab", "program": "dft", "known_error": "In our r²SCAN tests, work functions were 0.2 eV too low on average and up to 0.7 (37 faces of 16 crystals), and five elements' mean surface energies within 21% of measurement; compounds' are untested."}, "notes": ["The surface stress is rough: in our test on one face of a metal, it went from 0.8 to 1.9 N/m with the mesh and the thickness.", "The cut breaks 25.6 Pt–Rh (2.85 Å) and 25.6 Pt–Sb (2.85 Å) bonds per nm², for the two new faces together.", "The slab's two sides differ, so its energy and stress are their means, and any pair of numbers is in the order of the terminations.", "The slab is bare and stoichiometric. A learned potential (PET-OMat) chose its cut and starting positions, from which r²SCAN relaxed it, with its middle held. A reconstruction may have been missed, and no other thickness was tried.", "The values leave out spin–orbit coupling."], "structure": {"cell": {"a": 3.949, "c": 4.118}, "sites": [["Pt", "2e", 0, 0.5, 0.5], ["Rh", "1a", 0, 0, 0], ["Sb", "1c", 0.5, 0.5, 0]], "relaxed_in": "r²SCAN", "starting_structure": "a calculated one from the Alexandria database", "slab": {"atoms": 16, "thickness_A": 16.5, "surface_cell": {"a": 3.95, "b": 3.95, "gamma": 90.0}}}, "values": {"mean_surface_energy_J_per_m2": 1.42, "work_function_eV": [4.54, 5.33], "mean_tensile_surface_stress_averaged_over_directions_N_per_m": 2.7, "outer_atoms_move_out_from_slab_middle_A": [{"Rh": -0.17, "Sb": 0.15}, {"Pt": -0.13}]}, "ground_state": {"method": "r²SCAN", "program": "dft", "energy_above_hull_meV_per_atom": 63, "magnetic_order": "none"}, "notes_on_the_results": {"notes": ["Another cut of this face gives 1.4 J/m²."]}, "run_times": {"this_property": ["The learned potential PET-OMat, first guess at the structure, which DFT may not use (4 atoms): 10 s on 4 vCPUs (AMD EPYC).", "The learned potential PET-OMat, screening and relaxations of candidate slabs, 3 runs (at most 112 atoms): from 42 s (1 face) to 2.9 min (13 faces) on 16 vCPUs (AMD EPYC), summing to 4.4 min.", "r²SCAN relaxation in a fixed cell, 5 runs (cell with vacuum): from 29 s (16 atoms, 100 k-points, 5 steps) to 1.8 min (40 atoms, 35 k-points, 6 steps) on 16 vCPUs (Intel Xeon), summing to 5.4 min.", "r²SCAN single point, 5 runs: from 27 s (8 atoms, 1,610 k-points) to 1.8 min (40 atoms, 70 k-points, cell with vacuum) on 16 vCPUs (Intel Xeon), summing to 6.2 min.", "r²SCAN single point, 5 runs: from 21 s (4 atoms, 3,136 k-points) to 90 s (16 atoms, 196 k-points, cell with vacuum) on 4 vCPUs (Intel Xeon), summing to 5.0 min.", "Together these used 4.6 vCPU-hours.", "These runs were for 5 cuts of its faces together."]}}